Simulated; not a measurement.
{"material": "Rh(001) on Si-ended W₅Si₃(110) (W₅Si₃ structure)", "family": "metal films on ceramics with which they would react", "design": {"metal": "Rh(001)", "substrate": "W5Si3(110):Si"}, "interface": "Rh(001) on Si-ended W₅Si₃(110) (W₅Si₃ structure)", "metal_structure": "fcc", "model": "A clean film on a clean face, at 0 K. It is strained to a common cell with at least six of its atoms to a layer, and never to a smaller one or a multiple of that, even where the two lattices match, so it usually meets the face at many different sites. The work of adhesion is the work to part them, or twice the metal's surface energy if that is less. The contact angle follows from it by the Young–Dupré equation.", "method": "r²SCAN+rVV10 with PAW at 450 eV, in the DFT code. The learned potential PET-MAD searched for the face's reconstruction and the film's placing, and DFT relaxed the lowest that it found, with the ceramic's lower half held and the film's outer layers rigid. There is no dipole correction. Each material's crystal and surface energy, and an insulator's band edges, were calculated once beforehand, and aren't among this design's timed runs.", "check_against_measurements": {"summary": "This method failed its check. On 45 pairs that would react, changes in the work of adhesion were 1.3 J/m² from those of liquid drops, mostly read at second hand, where 0.45 was allowed and predicting none gives 0.94. Under half of the large changes had the right sign. The drops' works were divided by 0.78, for temperature. A real drop lies on the products of its reaction, while this film lies on the unreacted crystal. The angle was not scored, and the height and any barrier are unchecked.", "properties": {}}, "warnings": ["This face's ending names its highest atoms, or an ionic crystal's highest cation, which needn't make up its whole outer plane."], "work_of_adhesion_J_per_m2": 4.89, "work_to_part_J_per_m2": 4.89, "work_to_part_before_sides_relax_J_per_m2": 6.13, "work_to_part_by_PET_MAD_J_per_m2": 3.96, "given_back_as_sides_relax_J_per_m2": {"film": 0.84, "ceramic": 0.4}, "contact_angle_degrees": 54, "metal_surface_energy_J_per_m2": 3.08, "ceramic_surface_energy_mean_of_both_faces_J_per_m2": 2.75, "first_layer_above_highest_ceramic_atom_angstrom": 1.15, "first_layer_to_nearest_ceramic_atom": {"Rh–W": {"least_angstrom": 2.59, "mean_angstrom": 2.95, "film_atoms": 14, "film_atoms_near_the_least": 10, "near_means_within_angstrom": 0.35}, "Rh–Si": {"least_angstrom": 2.2, "mean_angstrom": 2.37, "film_atoms": 14, "film_atoms_near_the_least": 12, "near_means_within_angstrom": 0.35}}, "in_the_top_angstrom_of_a_cell_of_the_bare_face": "3 Si", "area_angstrom2": 100.4, "film_principal_strains": [0.0507, -0.0486], "angle_as_laid_between_film_shortest_in_plane_bond_and_face_shortest_repeat_degrees": 21.5, "k_mesh": [4, 2, 1], "crystals": ["W₅Si₃ is indexed in I4/mcm, with a = 9.601 Å, c = 4.930 Å, as DFT relaxed it. It started from the Materials Project's entry mp-31219, which PET-MAD relaxed first."], "structure_relaxed_by_PET_MAD": {"cell_angstrom": [[-5.54, 4.634, 0.0], [-10.588, -9.269, 0.0], [0.0, 0.0, 30.92]], "elements": ["W", "W", "W", "W", "W", "W", "Si", "Si", "Si", "W", "W", "W", "W", "W", "W", "Si", "Si", "Si", "Si", "Si", "Si", "W", "W", "W", "W", "W", "W", "W", "W", "W", "W", "W", "W", "Si", "Si", "Si", "W", "W", "W", "W", "W", "W", "Si", "Si", "Si", "Si", "Si", "Si", "W", "W", "W", "W", "W", "W", "Si", "Si", "Si", "W", "W", "W", "W", "W", "W", "Si", "Si", "Si", "Si", "Si", "Si", "W", "W", "W", "W", "W", "W", "W", "W", "W", "W", "W", "W", "Si", "Si", "Si", "W", "W", "W", "W", "W", "W", "Si", "Si", "Si", "Si", "Si", "Si", "Rh", "Rh", "Rh", "Rh", "Rh", "Rh", "Rh", "Rh", "Rh", "Rh", "Rh", "Rh", "Rh", "Rh", "Rh", "Rh", "Rh", "Rh", "Rh", "Rh", "Rh", "Rh", "Rh", "Rh", "Rh", "Rh", "Rh", "Rh", "Rh", "Rh", "Rh", "Rh", "Rh", "Rh", "Rh", "Rh", "Rh", "Rh", "Rh", "Rh", "Rh", "Rh", "Rh", "Rh", "Rh", "Rh", "Rh", "Rh", "Rh", "Rh", "Rh", "Rh", "Rh", "Rh", "Rh", "Rh"], "positions_angstrom": [[-6.928, -5.353, 5.769], [-14.151, -5.353, 5.769], [-5.246, -0.719, 5.769], [-10.044, -1.599, 5.77], [-11.727, -6.233, 5.77], [-2.821, -1.599, 5.77], [-12.096, -3.477, 5.5], [-3.191, 1.157, 5.5], [-4.874, -3.477, 5.5], [-9.829, -4.3, 6.568], [-0.924, 0.335, 6.568], [-8.146, 0.335, 6.568], [-8.822, -7.289, 6.569], [-5.456, 1.98, 6.569], [-7.139, -2.654, 6.569], [-7.876, -5.01, 7.984], [-15.098, -5.01, 7.984], [-6.193, -0.375, 7.984], [-9.092, -1.943, 7.984], [-10.774, -6.577, 7.984], [-7.409, 2.692, 7.984], [-11.676, -2.325, 7.965], [-2.771, 2.309, 7.965], [-4.454, -2.325, 7.965], [-12.513, -4.625, 7.967], [-3.608, 0.009, 7.967], [-5.29, -4.625, 7.967], [-8.794, -7.298, 9.3], [-5.428, 1.971, 9.3], [-7.111, -2.663, 9.3], [-9.858, -4.288, 9.299], [-0.952, 0.346, 9.299], [-8.175, 0.346, 9.299], [-12.095, -3.475, 10.248], [-3.19, 1.16, 10.248], [-4.873, -3.475, 10.248], [-9.967, -1.626, 10.334], [-11.65, -6.26, 10.334], [-2.744, -1.626, 10.334], [-7.002, -5.326, 10.335], [-14.224, -5.326, 10.335], [-5.319, -0.691, 10.335], [-7.643, -1.159, 11.352], [-9.326, -5.793, 11.352], [-5.96, 3.476, 11.352], [-8.485, -3.476, 11.352], [-10.168, -8.11, 11.352], [-6.802, 1.159, 11.352], [-13.382, -3.007, 12.375], [-4.468, 1.62, 12.376], [-6.146, -3.015, 12.36], [-10.82, -3.935, 12.36], [-1.91, 0.697, 12.376], [-9.124, 0.691, 12.377], [-11.256, -1.162, 12.48], [-12.95, -5.795, 12.48], [-4.022, -1.165, 12.481], [-9.007, -1.974, 13.366], [-10.701, -6.6, 13.375], [-7.313, 2.657, 13.397], [-7.962, -4.973, 13.37], [-15.193, -4.974, 13.399], [-6.267, -0.35, 13.379], [-8.743, -7.339, 14.774], [-5.348, 1.944, 14.768], [-7.003, -2.7, 14.743], [-9.968, -4.253, 14.742], [-1.029, 0.368, 14.766], [-8.226, 0.385, 14.777], [-12.552, -4.622, 14.779], [-3.593, -0.02, 14.796], [-10.811, -0.01, 14.792], [-11.7, -2.306, 14.796], [-13.375, -6.932, 14.799], [-4.419, -2.329, 14.786], [-7.936, -4.993, 16.065], [-15.181, -4.925, 16.216], [-6.207, -0.394, 16.11], [-9.035, -1.954, 16.066], [-10.761, -6.555, 16.107], [-7.326, 2.609, 16.217], [-11.258, -1.16, 17.189], [-12.959, -5.68, 17.299], [-4.004, -1.27, 17.302], [-10.885, -3.882, 17.112], [-1.989, 0.667, 17.066], [-9.037, 0.72, 17.17], [-13.476, -3.036, 17.169], [-4.389, 1.654, 17.077], [-6.086, -3.071, 17.116], [-8.489, -3.476, 17.974], [-10.716, -7.708, 18.402], [-6.266, 0.766, 18.401], [-7.606, -1.27, 18.031], [-9.365, -5.68, 18.034], [-5.962, 3.48, 18.242], [-20.774, -7.766, 19.388], [-23.262, -7.765, 19.751], [-17.843, -4.493, 19.7], [-20.475, -5.06, 19.439], [-23.33, -5.151, 20.058], [-20.409, -10.453, 19.068], [-12.694, -1.141, 19.075], [-15.326, -1.796, 20.062], [-18.183, -1.89, 19.442], [-20.81, -2.455, 19.704], [-18.306, -7.061, 19.316], [-15.381, 0.815, 19.755], [-17.866, 0.809, 19.381], [-14.802, -4.515, 19.319], [-19.298, -8.709, 21.656], [-21.838, -9.132, 21.477], [-16.56, -5.79, 21.64], [-19.225, -6.103, 21.627], [-21.849, -6.458, 21.635], [-24.763, -6.794, 21.64], [-11.276, -2.444, 21.468], [-13.815, -2.878, 21.652], [-16.695, -3.187, 21.682], [-19.329, -3.476, 21.648], [-21.966, -3.761, 21.682], [-13.889, -0.157, 21.641], [-16.813, -0.488, 21.632], [-19.435, -0.849, 21.631], [-20.575, -7.615, 23.526], [-23.274, -7.946, 23.526], [-17.945, -4.635, 23.526], [-20.645, -4.966, 23.526], [-23.344, -5.298, 23.526], [-20.505, -10.263, 23.526], [-12.616, -1.325, 23.526], [-15.316, -1.656, 23.526], [-18.015, -1.987, 23.526], [-20.715, -2.318, 23.526], [-17.875, -7.284, 23.526], [-15.386, 0.992, 23.526], [-18.085, 0.661, 23.526], [-15.246, -4.304, 23.526], [-19.19, -8.773, 25.42], [-21.89, -9.104, 25.42], [-16.56, -5.794, 25.42], [-19.26, -6.125, 25.42], [-21.96, -6.456, 25.42], [-24.659, -6.787, 25.42], [-11.231, -2.484, 25.42], [-13.931, -2.815, 25.42], [-16.63, -3.146, 25.42], [-19.33, -3.477, 25.42], [-22.03, -3.808, 25.42], [-14.001, -0.167, 25.42], [-16.701, -0.498, 25.42], [-19.4, -0.829, 25.42]]}, "structure_relaxed_by_DFT": {"cell_angstrom": [[-5.54, 4.634, 0.0], [-10.588, -9.269, 0.0], [0.0, 0.0, 30.92]], "elements": ["W", "W", "W", "W", "W", "W", "Si", "Si", "Si", "W", "W", "W", "W", "W", "W", "Si", "Si", "Si", "Si", "Si", "Si", "W", "W", "W", "W", "W", "W", "W", "W", "W", "W", "W", "W", "Si", "Si", "Si", "W", "W", "W", "W", "W", "W", "Si", "Si", "Si", "Si", "Si", "Si", "W", "W", "W", "W", "W", "W", "Si", "Si", "Si", "W", "W", "W", "W", "W", "W", "Si", "Si", "Si", "Si", "Si", "Si", "W", "W", "W", "W", "W", "W", "W", "W", "W", "W", "W", "W", "Si", "Si", "Si", "W", "W", "W", "W", "W", "W", "Si", "Si", "Si", "Si", "Si", "Si", "Rh", "Rh", "Rh", "Rh", "Rh", "Rh", "Rh", "Rh", "Rh", "Rh", "Rh", "Rh", "Rh", "Rh", "Rh", "Rh", "Rh", "Rh", "Rh", "Rh", "Rh", "Rh", "Rh", "Rh", "Rh", "Rh", "Rh", "Rh", "Rh", "Rh", "Rh", "Rh", "Rh", "Rh", "Rh", "Rh", "Rh", "Rh", "Rh", "Rh", "Rh", "Rh", "Rh", "Rh", "Rh", "Rh", "Rh", "Rh", "Rh", "Rh", "Rh", "Rh", "Rh", "Rh", "Rh", "Rh"], "positions_angstrom": [[-6.928, -5.353, 5.769], [-14.151, -5.353, 5.769], [-5.246, -0.719, 5.769], [-10.044, -1.599, 5.77], [-11.727, -6.233, 5.77], [-2.821, -1.599, 5.77], [-12.096, -3.477, 5.5], [-3.191, 1.157, 5.5], [-4.874, -3.477, 5.5], [-9.829, -4.3, 6.568], [-0.924, 0.335, 6.568], [-8.146, 0.335, 6.568], [-8.822, -7.289, 6.569], [-5.456, 1.98, 6.569], [-7.139, -2.654, 6.569], [-7.876, -5.01, 7.984], [-15.098, -5.01, 7.984], [-6.193, -0.375, 7.984], [-9.092, -1.943, 7.984], [-10.774, -6.577, 7.984], [-7.409, 2.692, 7.984], [-11.676, -2.325, 7.965], [-2.771, 2.309, 7.965], [-4.454, -2.325, 7.965], [-12.513, -4.625, 7.967], [-3.608, 0.009, 7.967], [-5.29, -4.625, 7.967], [-8.794, -7.298, 9.3], [-5.428, 1.971, 9.3], [-7.111, -2.663, 9.3], [-9.858, -4.288, 9.299], [-0.952, 0.346, 9.299], [-8.175, 0.346, 9.299], [-12.095, -3.475, 10.248], [-3.19, 1.16, 10.248], [-4.873, -3.475, 10.248], [-9.967, -1.626, 10.334], [-11.65, -6.26, 10.334], [-2.744, -1.626, 10.334], [-7.002, -5.326, 10.335], [-14.224, -5.326, 10.335], [-5.319, -0.691, 10.335], [-7.643, -1.159, 11.352], [-9.326, -5.793, 11.352], [-5.96, 3.476, 11.352], [-8.485, -3.476, 11.352], [-10.168, -8.11, 11.352], [-6.802, 1.159, 11.352], [-13.384, -3.001, 12.37], [-4.476, 1.622, 12.368], [-6.156, -3.016, 12.366], [-10.814, -3.936, 12.366], [-1.906, 0.695, 12.368], [-9.125, 0.684, 12.371], [-11.254, -1.158, 12.479], [-12.944, -5.787, 12.469], [-4.025, -1.164, 12.469], [-9.01, -1.973, 13.348], [-10.706, -6.601, 13.366], [-7.326, 2.653, 13.389], [-7.961, -4.979, 13.349], [-15.184, -4.971, 13.389], [-6.264, -0.351, 13.366], [-8.745, -7.337, 14.769], [-5.339, 1.957, 14.744], [-7.021, -2.707, 14.742], [-9.95, -4.245, 14.742], [-1.043, 0.36, 14.743], [-8.227, 0.385, 14.77], [-12.544, -4.622, 14.756], [-3.611, -0.019, 14.765], [-10.814, -0.012, 14.772], [-11.697, -2.305, 14.771], [-13.359, -6.932, 14.764], [-4.427, -2.33, 14.757], [-7.9, -4.996, 16.051], [-15.195, -4.932, 16.18], [-6.201, -0.419, 16.09], [-9.073, -1.956, 16.05], [-10.77, -6.533, 16.09], [-7.316, 2.614, 16.18], [-11.257, -1.16, 17.223], [-12.998, -5.69, 17.252], [-3.973, -1.261, 17.253], [-10.913, -3.892, 17.106], [-1.995, 0.662, 17.036], [-9.082, 0.738, 17.152], [-13.43, -3.056, 17.151], [-4.388, 1.655, 17.04], [-6.059, -3.061, 17.107], [-8.487, -3.476, 17.931], [-10.726, -7.696, 18.36], [-6.251, 0.745, 18.358], [-7.649, -1.262, 17.989], [-9.324, -5.692, 17.99], [-5.962, 3.477, 18.205], [-20.772, -7.724, 19.359], [-23.252, -7.805, 19.708], [-17.825, -4.507, 19.674], [-20.432, -5.027, 19.374], [-23.323, -5.171, 20.014], [-20.416, -10.361, 19.137], [-12.689, -1.226, 19.139], [-15.323, -1.781, 20.015], [-18.216, -1.925, 19.373], [-20.821, -2.444, 19.675], [-18.279, -7.096, 19.309], [-15.391, 0.853, 19.708], [-17.87, 0.771, 19.357], [-14.824, -4.488, 19.31], [-19.269, -8.717, 21.628], [-21.845, -9.122, 21.48], [-16.555, -5.794, 21.61], [-19.237, -6.108, 21.595], [-21.861, -6.452, 21.599], [-24.729, -6.787, 21.602], [-11.26, -2.466, 21.483], [-13.836, -2.871, 21.627], [-16.681, -3.192, 21.63], [-19.324, -3.477, 21.607], [-21.966, -3.762, 21.63], [-13.915, -0.166, 21.602], [-16.787, -0.501, 21.599], [-19.411, -0.846, 21.595], [-20.568, -7.615, 23.478], [-23.268, -7.946, 23.478], [-17.939, -4.636, 23.478], [-20.638, -4.966, 23.478], [-23.338, -5.298, 23.478], [-20.498, -10.263, 23.478], [-12.61, -1.325, 23.478], [-15.309, -1.656, 23.478], [-18.009, -1.987, 23.478], [-20.709, -2.318, 23.478], [-17.869, -7.284, 23.478], [-15.38, 0.992, 23.478], [-18.079, 0.661, 23.478], [-15.239, -4.304, 23.478], [-19.184, -8.773, 25.372], [-21.883, -9.104, 25.372], [-16.554, -5.794, 25.372], [-19.254, -6.125, 25.372], [-21.953, -6.456, 25.372], [-24.653, -6.787, 25.372], [-11.225, -2.484, 25.372], [-13.924, -2.815, 25.372], [-16.624, -3.146, 25.372], [-19.324, -3.477, 25.372], [-22.023, -3.808, 25.372], [-13.995, -0.167, 25.372], [-16.694, -0.498, 25.372], [-19.394, -0.829, 25.372]]}, "notes_on_the_results": {"warnings": ["The ceramic's top, from which the height is taken, is at its highest Si, and 0.22 Å above the bare face's. Of the atoms in its outer 1 Å, 2 of 9 Si have risen by 0.22 to 0.23 Å and 3 of 9 Si have sunk by 0.15 to 0.21 Å. The rest have kept their heights within 0.1 Å.", "By PET-MAD's energies of known phases, these two would react, by 0.38 eV an atom. This is their contact before any new phase has grown."]}, "run_times": ["search of a film's placings with PET-MAD (152 atoms): 376 s on 16 vCPUs (AMD EPYC).", "r²SCAN+rVV10 relaxation of a slab, 6 runs (56 to 152 atoms): 37 to 1,066 s each on 16 vCPUs (AMD EPYC, Intel Xeon)."]}